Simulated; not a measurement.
{"formula": "MgCO3", "space_group": "R-3c", "property": "relaxed structure and ground state", "method": {"name": "rVV10", "program": "VASP 6.6.1", "in_general": "The crystal is relaxed with density functional theory in VASP, a plane-wave PAW code, using rVV10, a nonlocal van der Waals functional, with spin. DFT starts from a learned potential's guess (PET-MAD or PET-OMat) where that lies near the starting structure, and from the starting structure too where the guess goes far. A few collinear magnetic orders are tried wherever a moment survives, and the relaxation keeps the starting symmetry unless such an order lowers it. All this is at 0 K, for perfectly ordered crystals, without zero-point energy, spin–orbit coupling or a Hubbard U. VASP gives the energies, forces and stresses, and our own optimiser moves the atoms and the cell, with the stress corrected for the finite cutoff."}, "structure": {"cell": {"a": 4.678, "c": 15.044}, "sites": [["Mg", "6b", 0, 0, 0], ["C", "6a", 0, 0, 0.25], ["O", "18e", 0.2774, 0, 0.25]], "relaxed_in": "rVV10", "starting_structure": "a measured one from the Crystallography Open Database", "before_relaxation": {"space_group": "R-3c", "cell": {"a": 4.635, "c": 15.019}, "sites": [["Mg", "6b", 0, 0, 0], ["C", "6a", 0, 0, 0.25], ["O", "18e", 0.2778, 0, 0.25]]}}, "values": {"volume_Å3_per_atom": 9.5, "density_g_per_cm3": 2.95, "formation_energy_eV_per_atom": -2.185, "band_gap_eV": 4.94, "least_direct_gap_eV": 5.53, "magnetic_order": "none"}, "measured": ["Measured at 297 K: a = 4.635 Å and c = 15.019 Å (Markgraf and Reeder, American Mineralogist 70, 590, 1985; COD 9000971). The relaxed volume is 2.0% larger. In the measured cell, the relaxed fractional coordinates put every atom within 0.01 Å of its measured place."], "notes_on_the_results": {"notes": ["Relaxed MgCO₃: space group R-3c, 10 atoms in the primitive cell, 9.50 Å³ per atom, 2.95 g/cm³", "Neighbours: Mg has 6 O at 2.12 Å [MgO₆ octahedron]. C has 3 O at 1.30 Å. O has 1 C at 1.30 Å and 2 Mg at 2.12 Å. The shortest Mg–Mg distance is 3.69 Å.", "Formation energy: −2.185 eV per atom, from hcp Mg (space group P6_3/mmc), graphite (space group P6_3/mmc) and O₂ molecules.", "Magnetism: no moments survive from a start with parallel spins.", "Band gap (rVV10): 4.94 eV, indirect, from a point near k = (0.31, 0.31, 0) to a point near k = (0, 0, 1.02). The least direct gap is 5.53 eV, at a point near k = (0.02, 0.02, 0.67). Here k is in the reciprocal axes of the conventional cell."]}, "run_times": {"this_calculation": ["VASP, rVV10 single point, 2 runs (10 atoms): 24 s (4×4×4 k-mesh, spin-polarised, light settings) and 32 s (200 k-points) on 16 vCPUs.", "The learned potential PET-OMat, finite-difference Hessian to precondition DFT's relaxation (10 atoms): 10 s on 4 vCPUs (AMD EPYC).", "VASP, rVV10 relaxation (10 atoms, 4×4×4 k-mesh, 3 steps): 47 s on 16 vCPUs (AMD EPYC).", "VASP, rVV10 single point with band energies (10 atoms, 108 k-points, bands at 132 k-points): 64 s on 16 vCPUs (AMD EPYC).", "Together these used 45 vCPU-minutes."]}}